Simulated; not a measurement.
{"material": "amorphous B₃₇H₃₂C₃₁ at 2.208 g/cm³", "nominal_atomic_percent": {"B": 37.0, "C": 31.0, "H": 32.0}, "how_its_cells_were_made": "Learned potentials (NEPs) cooled 6 melts of about 129 atoms (starting temperature 3400 to 3600 K) at 7.4 to 31 K/ps, at the stated density. Of several coolings of each, the amorphous one of lowest energy was annealed by the learned potential PET-MAD. The amorphous ones were 6 from NEP89. VASP, in r²SCAN+rVV10 without spin, then relaxed each glass's atoms at 0 K. Springs hindered gas molecules from forming while it was hot. The density is an input. So fast a quench leaves far more dangling bonds than a real film has, and the composition may really crystallise or unmix.", "cells": 6, "density": {"method": "It's an input.", "g_per_cm3": 2.21}, "pressure": {"method": "The static pressure at that density, in r²SCAN+rVV10 by our DFT code.", "known_error": "It was within 1.5 GPa of VASP's in 19 films. It depends on the quench, and isn't a prediction of a deposited film's stress.", "caution": "Some of these results are doubtful; see the notes after them.", "gpa": 16.3, "notes_on_the_results": {"caution": ["At this density the quenched network is strongly compressed, so the values below aren't those of a film that is free of stress."]}}, "thermal_conductivity": {"method": "Calculated by the harmonic theory of Allen and Feldman, in r²SCAN+rVV10 without spin, by our plane-wave PAW DFT code. That relaxed each cell's atoms again at its volume, to 0.003 eV/Å, and found its force constants by perturbation theory, at 500 eV and the k-point (¼, ¼, ¼). They were interpolated to 4×4×4 wavevectors, with the long-ranged forces of the Born charges. A mode's diffusivity sums its couplings to the others by the heat flux, and we gave that sum's delta function a Gaussian's standard deviation of 2.3 to 2.4 meV, which is four spacings of the lower half of the modes. The modes have Bose–Einstein statistics, and the structure is frozen at every temperature. Anharmonicity, the long free paths of sound waves, any electrons' heat and a film's interfaces are left out.", "known_error": "It failed its check, and can read far too low. For 17 films of silicon nitride, silicon and carbon at room temperature, it gave a median 0.7 of the measured value, and 0.4 to 1.0 for eight in ten. It told them apart no better than one constant does. Hydrogenated silicon came out at a third of the measured value, and a bulk diamond-like carbon at under a tenth. Three carbon films read 0.8 to 1.5 at room temperature, and 0.4 to 0.9 at 100 K.", "numerical_tests": "In tests on ten networks' cells, more k-points moved the value at 300 K by 1% or less, and the Born charges' forces by up to 3%. Twice the atoms raised silicon's by 11%. VASP's force constants, with our own sum, agreed within about 1% in one cell.", "cautions": ["Some of these results are doubtful; see the notes after them."], "at_300_k_w_per_m_k": 1.38, "its_standard_error_over_the_cells": 0.02, "by_cell_at_300_k_w_per_m_k": {"1": 1.39, "2": 1.38, "3": 1.33, "4": 1.34, "5": 1.46, "6": 1.38}, "thermal_diffusivity_at_300_k_mm2_per_s": 0.585, "by_temperature_w_per_m_k": {"100 K": 0.42, "150 K": 0.721, "200 K": 0.985, "250 K": 1.2, "300 K": 1.38, "400 K": 1.64, "500 K": 1.8, "600 K": 1.91}, "notes_on_the_results": {"cautions": ["In every cell, halving or doubling the Gaussian changes the value at 100 K by 15 to 28%."]}}, "minimum_thermal_conductivity": {"method": "Cahill and Pohl's formula, for comparison, with the speeds of sound from Voigt's averages of VASP's r²SCAN+rVV10 elastic constants. For those a learned potential proposed how the ions follow a strain.", "known_error": "For 17 films, the value at 300 K was a median 0.75 of the measured one, and 0.55 to 1.5 for eight in ten. It told them apart no better than one constant does.", "longitudinal_and_transverse_speeds_km_per_s": [12.0, 6.72], "at_300_k_w_per_m_k": 2.0, "at_high_temperature_w_per_m_k": 4.3}, "thermodynamics": {"method": "Our harmonic sums over the same r²SCAN+rVV10 modes of our DFT code, at constant volume.", "known_error": "They weren't checked against measurements. They leave out anharmonicity, expansion, the glass transition and the configurational entropy.", "heat_capacity_j_per_g_k": {"100 K": 0.173, "150 K": 0.377, "200 K": 0.606, "250 K": 0.842, "300 K": 1.07, "400 K": 1.47, "500 K": 1.78, "600 K": 2.01}, "vibrational_entropy_at_300_k_j_per_k_and_mole_of_atoms": 5.25, "zero_point_energy_mev_per_atom": 193.0}, "vibrations": {"method": "Our sums over the same harmonic r²SCAN+rVV10 modes and Allen–Feldman diffusivities of our DFT code, with the cells pooled. A participation ratio is 1 where all atoms share a mode's energy equally.", "known_error": "They weren't checked against measurements. In four cells of various glasses, VASP's wavenumbers agreed within about 5 cm⁻¹ (root mean square). So small a cell describes the lowest band poorly, and overstates a localised mode's participation ratio.", "columns": ["per cent of the modes", "their mean diffusivity in mm²/s", "per cent of the conductivity at 300 K", "their mean participation ratio at Γ", "per cent of the infrared intensity at Γ, by the Born charges of every cell"], "by_wavenumber_per_cm": {"0 to 200": [2.9, 1.601, 21.9, 0.29, 1.2], "200 to 400": [11.2, 0.772, 36.0, 0.38, 4.6], "400 to 600": [14.9, 0.537, 25.3, 0.38, 7.6], "600 to 800": [13.4, 0.348, 10.1, 0.36, 9.6], "800 to 1000": [15.0, 0.239, 4.6, 0.32, 14.4], "1000 to 1200": [16.3, 0.142, 1.7, 0.26, 19.9], "1200 to 1400": [11.2, 0.064, 0.3, 0.13, 18.4], "1400 to 1600": [3.4, 0.013, 0.0, 0.04, 4.7], "1600 to 1800": [0.7, 0.002, 0.0, 0.01, 1.8], "1800 to 2000": [0.6, 0.003, 0.0, 0.01, 2.2], "2000 to 2200": [1.1, 0.002, 0.0, 0.01, 2.6], "2200 to 2400": [0.8, 0.002, 0.0, 0.01, 3.8], "2400 to 2600": [0.4, 0.001, 0.0, 0.01, 1.2], "2600 to 2800": [0.9, 0.002, 0.0, 0.01, 4.2], "2800 to 3000": [1.2, 0.002, 0.0, 0.01, 1.2], "3000 to 3200": [4.7, 0.002, 0.0, 0.01, 2.2], "3200 to 3400": [1.3, 0.0, 0.0, 0.01, 0.5]}}, "dielectric_response": {"method": "Perturbation theory in r²SCAN+rVV10 by our DFT code, on a shifted 2×2×2 mesh, with the ions' part from the harmonic modes at Γ. One soft mode can dominate that part in a cell, so these are medians over every cell.", "known_error": "These weren't checked against measurements, and defect levels in a quenched cell's gap can inflate them. In 16 cells the electronic constant was a median 7% above that of a method in VASP, and the static one 11%. In cell 5, the program warned that the k-points may be too few for this response.", "electronic_dielectric_constant": 9.09, "static_dielectric_constant": 13.2, "mean_born_charges_e": {"B": 0.81, "C": -0.91, "H": -0.09}}, "run_times": ["r²SCAN+rVV10 relaxation, perturbation theory with a field and Allen–Feldman sums in our DFT code, 6 runs (128 to 130 atoms): 410 to 687 s each on 16 vCPUs (AMD EPYC)."]}